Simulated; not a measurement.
{"formula": "Sr2Gd2Ge2O", "space_group": "I4/mmm", "property": "electric field gradients and quadrupole couplings", "method": {"name": "r²SCAN", "program": "dft", "known_error": "In our tests on 74 crystals, none a known magnet or with a U, 83 quadrupole couplings lay typically 10% from the measured ones, but small ones can be far off, and in four salts with nearly degenerate d orbitals Fe's Mössbauer splittings were mostly 1.6 to 3 times too large."}, "notes": ["The gradients are for atoms at rest. Vzz is the tensor's principal value of largest size. A coupling is the size of eQVzz/h, for the isotope's tabulated quadrupole moment Q (Stone, IAEA, INDC(NDS)-0833, 2021).", "Spin–orbit coupling is left out, which can move the gradients at and beside Gd. In our tests it moved some heavy elements' by next to nothing, and Bi's in Bi₂Se₃ by over half.", "The gradient at Gd is less sure than the known error says: in our tests on three metals, Gd's was 0.4 to 1.6 times the measured one.", "The gradients are those of the magnetic state, whose order, uneven filling of the orbitals or slight distortion can give a site a gradient or an asymmetry that the structure's symmetry forbids. Where it makes a site's atoms differ, the largest is given. An NQR line leaves out the hyperfine field of that order, which would split it.", "The remaining notes are on the crystal's structure and ground state.", "r²SCAN can choose the wrong magnetic order in a metal."], "caution": "Some of these results are doubtful; see the notes after them.", "structure": {"cell": {"a": 4.7, "c": 16.521}, "sites": [["Sr", "4e", 0, 0, 0.1764], ["Gd", "4c", 0, 0.5, 0], ["Ge", "4e", 0, 0, 0.376], ["O", "2a", 0, 0, 0]], "relaxed_in": "r²SCAN", "starting_structure": "a guess, made by putting other elements into another crystal's structure, and relaxing or resizing it with learned potentials"}, "values": {"sites": {"Sr": {"Vzz_1e21_V_per_m2": 0.53, "asymmetry": 0.0, "isotope": "87Sr", "quadrupole_coupling_size_MHz": 3.89, "highest_NQR_line_MHz": 0.648}, "Gd": {"Vzz_1e21_V_per_m2": -12.0, "asymmetry": 0.28, "isotope": "155Gd", "quadrupole_coupling_size_MHz": 370, "highest_NQR_line_MHz": 187}, "Ge": {"Vzz_1e21_V_per_m2": -2.32, "asymmetry": 0.0, "isotope": "73Ge", "quadrupole_coupling_size_MHz": 11.0, "highest_NQR_line_MHz": 1.83}, "O": {"Vzz_1e21_V_per_m2": 2.37, "asymmetry": 0.0, "Vzz_axis": "along c", "isotope": "17O", "quadrupole_coupling_size_MHz": 1.47, "highest_NQR_line_MHz": 0.44}}}, "ground_state": {"method": "r²SCAN", "program": "dft", "energy_above_hull_meV_per_atom": 0, "magnetic_order": "ferromagnetic", "kind_of_order_is_decided_in_this_method": false}, "notes_on_the_results": {"notes": ["By Löwdin's projections, O's p orbital along the axis of Vzz holds 1.63 electrons, and the two across it 1.65 each on average. These counts move charge from anions to cations, so they compare only between sites with like neighbours, and to about 0.03 electron. In our tests an imbalance of under 0.2 electron followed the gradient poorly.", "At Sr, Gd and Ge, a coarser mesh of k-points may change the gradient by up to a quarter, or by 0.04 × 10²¹ V/m² where it is small.", "The remaining notes are on the crystal's structure and ground state.", "The magnetic order is undecided, since the lowest states are too close to rank with confidence."]}, "run_times": {"this_property": ["r²SCAN single point with electric field gradients, 2 runs (7 atoms, spin-polarised): 54 s (1,125 k-points) and 59 s (2,352 k-points) on 16 vCPUs (Intel Xeon).", "r²SCAN single point (7 atoms, 576 k-points, spin-polarised): 72 s on 4 vCPUs (Intel Xeon).", "Together these used 35 vCPU-minutes."]}}